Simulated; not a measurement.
{"formula": "CaLaSb4", "space_group": "Cmmm", "property": "Mössbauer parameters", "of": {"nucleus": "121Sb"}, "method": {"name": "r²SCAN+rVV10", "program": "dft", "known_error": "In our tests its isomer shifts missed 16 measured ones by 0.5 mm/s on average, and its quadrupole couplings missed 83 measured ones of various elements, three of them Sb's, by 10% in the median."}, "notes": ["The parameters are for atoms at rest. Velocities are for the γ ray of 37.13 keV. The coupling is eQVzz, for the ground level's tabulated quadrupole moment Q of −543 mb (Stone, IAEA, INDC(NDS)-0833, 2021).", "The isomer shift is against InSb, from the density at the nucleus by a straight line that is fitted to the measured shifts of 16 sites. In our tests that line put InSb itself at +0.47 mm/s, and not at zero. How well it ranks similar crystals hasn't been tested.", "Spin–orbit coupling is left out, which can move the gradients at and beside Sb. In our tests it moved some heavy elements' by next to nothing, and Bi's in Bi₂Se₃ by over half."], "values": {"sites": {"Sb": {"isomer_shift_mm_per_s": -1.09, "quadrupole_coupling_mm_per_s": 18.14, "Vzz_1e21_V_per_m2": -41.4, "asymmetry": 0.05, "Vzz_axis": "along b"}}}, "structure": {"cell": {"a": 6.339, "b": 9.657, "c": 6.412}, "sites": [["Ca", "2a", 0, 0, 0], ["La", "2c", 0.5, 0, 0.5], ["Sb", "8m", 0.25, 0.25, 0.239]], "relaxed_in": "r²SCAN+rVV10", "starting_structure": "a calculated one from the Alexandria database"}, "ground_state": {"method": "r²SCAN+rVV10", "program": "dft", "energy_above_hull_meV_per_atom": 107, "magnetic_order": "none"}, "notes_on_the_results": {"notes": ["By Löwdin's projections, Sb's valence shell holds 1.68 s and 3.55 p electrons, of which the p orbital along the axis of Vzz holds 1.49 electrons, and the two across it 1.03 each on average. These counts move charge from anions to cations, so they compare only between sites with like neighbours, and to about 0.03 electron. In our tests such counts followed large changes of a gradient, but not always those of about 10%. In a few test crystals an s electron was worth about −19 mm/s of shift, and a p electron +1."]}, "run_times": {"this_property": ["r²SCAN+rVV10 single point with electric field gradients, 2 runs (6 atoms): 9 s (1,024 k-points) and 18 s (1,944 k-points) on 16 vCPUs (AMD EPYC).", "r²SCAN+rVV10 single point (6 atoms, 480 k-points): 32 s on 4 vCPUs (AMD EPYC).", "Together these used 9.3 vCPU-minutes."]}}